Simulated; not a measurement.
{"material": "amorphous Zr₆₂Hf₃₈ oxynitride with 38% N", "nominal_atomic_percent": {"Hf": 14.18, "N": 23.82, "O": 38.87, "Zr": 23.13}, "how_its_cells_were_made": "The learned potential PET-MAD-S 1.6 cooled 6 melts of about 101 atoms (starting temperature 4300 to 4500 K) at 98 to 850 K/ps, with its pressure corrected to DFT's, to 45% of their starting temperature, and then to 300 K in a few ps. VASP, in r²SCAN+rVV10 without spin, then relaxed each glass's atoms and volume at 0 K. Springs kept the hot anions from pairing. So fast a quench leaves more disorder than a real glass has, and the composition may really crystallise or unmix.", "cell": "Number 1 of 6. One cell's values scatter about the glass's.", "atoms_in_the_cell": {"Hf": 14, "N": 24, "O": 38, "Zr": 23}, "structure": {"method": "A learned potential's quench, last relaxed in r²SCAN+rVV10 by our DFT code.", "cubic_cell_side_angstrom": 10.811, "positions_angstrom": {"Hf": [[3.18, 8.45, 5.78], [4.25, 6.17, 8.03], [8.05, 4.16, 1.32], [7.03, 3.98, 7.95], [3.28, 8.22, 0.0], [1.44, 8.71, 8.41], [1.31, 5.8, 6.47], [10.34, 4.72, 9.75], [7.63, 2.66, 4.36], [4.84, 0.79, 4.71], [4.96, 8.77, 2.56], [0.73, 2.27, 0.68], [4.55, 3.93, 5.51], [4.46, 2.74, 2.16]], "N": [[5.55, 2.69, 3.99], [3.7, 9.82, 1.17], [4.08, 7.1, 1.62], [4.92, 7.82, 6.68], [10.32, 9.57, 8.37], [0.6, 4.39, 7.86], [9.57, 5.62, 0.81], [8.15, 1.77, 2.55], [0.41, 2.7, 2.76], [4.88, 5.66, 4.34], [4.81, 7.39, 9.66], [2.07, 7.01, 4.81], [0.31, 0.18, 1.46], [4.75, 10.65, 6.65], [9.62, 6.6, 8.93], [3.1, 9.79, 9.15], [9.22, 8.38, 0.7], [5.78, 5.25, 6.96], [1.74, 9.78, 6.62], [9.48, 3.09, 0.23], [9.8, 7.03, 3.32], [1.21, 5.67, 2.29], [2.39, 7.1, 7.68], [1.32, 3.96, 10.45]], "O": [[6.53, 8.08, 3.84], [2.95, 3.85, 4.05], [6.55, 9.05, 1.33], [6.06, 3.78, 1.19], [8.43, 0.18, 10.77], [0.4, 4.2, 5.14], [10.63, 7.17, 6.33], [7.38, 8.07, 8.83], [6.99, 2.21, 9.0], [1.2, 8.23, 10.55], [9.66, 9.59, 5.42], [9.64, 1.8, 4.99], [0.08, 1.12, 9.81], [8.44, 4.32, 3.28], [7.39, 9.84, 7.11], [7.94, 7.67, 5.84], [3.38, 1.95, 5.79], [5.7, 10.79, 9.26], [9.18, 1.35, 7.52], [8.55, 9.89, 3.11], [3.73, 4.49, 1.56], [0.97, 0.32, 4.2], [5.76, 2.68, 6.82], [5.95, 10.54, 3.37], [2.76, 1.65, 0.89], [7.03, 0.85, 5.35], [5.43, 1.25, 1.03], [0.98, 1.77, 6.64], [3.22, 1.81, 8.93], [9.03, 3.71, 8.5], [1.17, 8.67, 2.68], [3.31, 1.27, 3.33], [3.12, 4.63, 6.91], [3.67, 9.5, 4.08], [6.96, 5.11, 9.78], [8.16, 3.81, 6.1], [7.03, 6.28, 1.33], [4.03, 4.76, 9.53]], "Zr": [[2.98, 0.54, 7.34], [1.64, 2.34, 4.55], [6.54, 0.88, 7.47], [10.05, 3.19, 6.73], [9.07, 8.04, 7.54], [8.11, 6.86, 10.25], [0.2, 8.13, 4.44], [4.0, 0.51, 10.45], [10.58, 0.08, 6.65], [7.1, 0.24, 1.61], [0.16, 7.13, 1.36], [7.55, 9.61, 4.97], [5.14, 5.52, 0.41], [8.1, 7.8, 2.34], [6.17, 6.63, 5.53], [9.95, 0.86, 3.13], [10.57, 4.68, 3.19], [2.1, 10.54, 2.46], [10.24, 9.96, 10.64], [2.39, 3.68, 8.82], [5.59, 8.96, 8.37], [8.94, 1.79, 9.6], [3.12, 5.81, 3.12]]}}, "density": {"method": "The volume that VASP's r²SCAN+rVV10 gave after the learned potential's quench.", "known_error": "It was 4% from the measured density (root mean square) in 45 oxide glasses and dense films.", "g_per_cm3": 7.28}, "thermal_conductivity": {"method": "Calculated by the harmonic theory of Allen and Feldman, in r²SCAN+rVV10 without spin, by our plane-wave PAW DFT code. That relaxed the cell's atoms again at its volume, to 0.003 eV/Å, and found its force constants by perturbation theory, at 500 eV and Γ. They were interpolated to 4×4×4 wavevectors, with the long-ranged forces of the Born charges. A mode's diffusivity sums its couplings to the others by the heat flux, and we gave that sum's delta function a Gaussian's standard deviation of 1.2 meV, which is four spacings of the lower half of the modes. The modes have Bose–Einstein statistics, and the structure is frozen at every temperature. Anharmonicity, the long free paths of sound waves, any electrons' heat and a film's interfaces are left out.", "known_error": "It usually reads low, and it failed its check on films. For about 55 bulk oxide glasses at room temperature, it gave a median 0.8 of the measured value, and 0.65 to 1.1 for eight in ten. About a quarter of those were measured as diffusivities, which we multiplied by our own heat capacities. For 19 oxide and nitride films the median was 0.8 too, but that range was 0.5 to 1.6, and it predicted the changes between one laboratory's films no better than assuming none. In–Zn and In–Ga–Zn oxides read 0.45 to 0.75, and no oxide of Hf or Zr could be checked. Other temperatures are nearly unchecked, and the cold values can be much lower still, as Si₃N₄'s was at 100 K.", "at_300_k_w_per_m_k": 0.891, "along_x_y_and_z_at_300_k_w_per_m_k": [0.849, 0.866, 0.958], "by_temperature_w_per_m_k": {"100 K": 0.437, "150 K": 0.61, "200 K": 0.737, "250 K": 0.828, "300 K": 0.891, "400 K": 0.97, "500 K": 1.01, "600 K": 1.04}}, "dielectric_response": {"method": "Perturbation theory in r²SCAN+rVV10 by our DFT code, on a shifted 2×2×2 mesh, with the ions' part from the harmonic modes at Γ. One soft mode can dominate that part in a cell.", "known_error": "These weren't themselves checked against measurements. In 356 oxide cells both constants were a median 2% above those of a method in VASP, whose static constant erred by about 25% against measured oxides. That one was 1.6 to 1.8 times too high for five of nine films with much La or Zr, and only 0.4 to 0.6 of the four highest measured constants, those of Nb₂O₅, SrTa₂O₆, LaLuO₃ and a bismuth borate.", "electronic_dielectric_constant": 5.98, "static_dielectric_constant": 28.7, "mean_born_charges_e": {"Hf": 4.87, "N": -3.36, "O": -2.78, "Zr": 5.14}}, "notes_on_the_results": {"remarks": ["3 of the 6 melts showed Bragg peaks at first, and ended amorphous only when cooled again, faster."]}, "run_times": ["r²SCAN+rVV10 relaxation, perturbation theory with a field and Allen–Feldman sums in our DFT code (99 atoms): 714 s on 16 vCPUs (AMD EPYC)."]}